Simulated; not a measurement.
{"formula": "Sr2TiO3F2", "space_group": "P4/nmm", "property": "point defect", "of": {"defect": "Sr vacancy", "site": ["Sr", "2c", 0.25, 0.25, 0.3966]}, "method": {"name": "HSE06 supercell at one k-point, with the atoms held where r²SCAN left them after a search in PBEsol, and corrected for its size", "program": "VASP 6.6.1, with our DFT code for the band gap and the permittivities, and pydefect 0.10.1 for the correction", "known_error": "This sort of defect wasn't checked systematically, but donors' levels deeper than 0.1 eV were 0.3 eV from measured ones on average, and anion vacancies' 0.5 eV; it binds localised holes less deeply than our study in r²SCAN, by up to 2 eV in the widest gaps."}, "notes": ["In such a compound of Ti, HSE06's gap may be too wide as well as too narrow, and the levels' depths err with it.", "The remaining notes are on the crystal's structure and ground state.", "The gap in r²SCAN is typically 20 to 30% too narrow, by our tests."], "caution": "Some of these results are doubtful; see the notes after them.", "values": {"host_band_gap_eV": 3.96, "stable_charges": [0, -1, -2], "transition_levels": [{"charges": "0/-1", "above_valence_band_eV": null, "below_conduction_band_eV": null}, {"charges": "-1/-2", "above_valence_band_eV": 0.68, "below_conduction_band_eV": 3.28}]}, "structure": {"origin_choice": 2, "cell": {"a": 3.778, "c": 15.694}, "sites": [["Sr", "2c", 0.25, 0.25, 0.0967], ["Sr", "2c", 0.25, 0.25, 0.3966], ["Ti", "2c", 0.25, 0.25, 0.7372], ["O", "2c", 0.25, 0.25, 0.8484], ["O", "4f", 0.75, 0.25, 0.2948], ["F", "2a", 0.75, 0.25, 0], ["F", "2c", 0.25, 0.25, 0.5566]], "relaxed_in": "r²SCAN", "starting_structure": "a calculated one from the Materials Cloud three-dimensional crystals database, as copied in the data set Massive Atomic Diversity"}, "ground_state": {"method": "r²SCAN", "program": "our DFT code", "energy_above_hull_meV_per_atom": 75, "magnetic_order": "none"}, "notes_on_the_results": {"notes": ["Charges from +2 to −2 were calculated, in a supercell of 128 atoms whose images lie 10.7 Å apart. There, at one mean-value k-point, away from Γ, VASP relaxed 28 defect structures with PBEsol, and then, with r²SCAN, the best at each charge that the defect held. A relaxation stops, often at its first step in the second functional, once it is predicted to gain under 4 meV more in the first or 8 meV in the second, and that gain is counted. One that runs out of steps may have up to 50 meV left. The size correction (after Kumagai and Oba) uses a static permittivity of 10 to 22 by axis. Of two sites it is on the one that is lowest at a charge of −2, by 1.08 eV in PBEsol. Its other charges were started only there, and on another site its levels may differ.", "VASP then ran HSE06 on four of the defect's structures and on the perfect cell, with the atoms held. Those are the states that were stable in r²SCAN or might become so, and the hybrid hasn't tested any other charge. The valence-band top is the perfect cell's highest level, moved by r²SCAN's step from its k-point to the true top, and the gap of 4.0 eV is HSE06's by our DFT code.", "A carrier that is widely spread in r²SCAN isn't shown to be localised in the hybrid. In so small a cell its exchange with itself and the size correction then make its level too deep, so that isn't settled. In our tests such acceptors came out 0.15 to 0.35 eV deeper than measured.", "As the Fermi level rises through the gap, the defect's charge goes from 0 to −1, then −2. (0/−1) isn't settled, and came out 0.44 eV above the valence-band top and 3.52 eV below the conduction-band bottom. (−1/−2) lies 0.68 eV above the valence-band top and 3.28 eV below the conduction-band bottom. No positive state was found to be stable in the gap.", "Counting from the valence-band top, the study from r²SCAN's energies, in the same gap, has (0/−1) not settled; (−1/−2) at 1.06 eV. That study's energy at a charge of −1 isn't plain r²SCAN's, whose self-interaction tends to spread a carrier. The trapped hole's energy is taken from its orbital, as calculated in the same structure without that carrier.", "At a charge of −2, its 4 nearest O (at first 2.47 Å away) move about 0.2 Å outwards, and its 5 nearest F (at first 2.51 to 2.77 Å away) move about 0.25 Å outwards. At a charge of −1, with one unpaired electron and 32% of the atoms' spin on one O, its 4 nearest O (at first 2.47 Å away) move about 0.15 Å outwards, and its 5 nearest F (at first 2.51 to 2.77 Å away) move about 0.25 Å outwards. At a charge of 0, its 4 nearest O (at first 2.47 Å away) move by up to 0.1 Å outwards and 0.4 Å inwards, and its 5 nearest F (at first 2.51 to 2.77 Å away) move about 0.25 Å outwards, and two O have formed a bond of 1.51 Å.", "At a charge of 0, HSE06 leaves a force of 0.7 eV/Å, net of any in the perfect cell, on an atom, so that state might gain up to some tenths of an eV by relaxing. With self-interaction taken out, the study in r²SCAN traps a hole 1.06 eV from the valence-band top, at a charge of −1. Methods can differ by half an eV or more on such a carrier, even on one structure.", "At a charge of +2 and 0 at least one starting structure didn't settle, or rearranged the whole cell, and is left out. At a charge of 0 or above, the vacancy's holes can bond the anions around it in many ways. So further starting structures brought those anions together, or moved one towards the empty site. The most promising new structures, if any, were also relaxed in r²SCAN, and count where it finds them clearly lower. A still lower one isn't ruled out."]}, "run_times": {"this_property": ["Our DFT code, r²SCAN single point (16 atoms, 36 k-points): 7 s on 4 vCPUs (AMD EPYC).", "Our DFT code, HSE06 single point with band energies (16 atoms, 36 k-points, bands at 2 k-points): 45 s on 16 vCPUs (AMD EPYC).", "Our DFT code, r²SCAN single point with band energies (16 atoms, 98 k-points, bands at 4 k-points): 12 s on 4 vCPUs (AMD EPYC).", "Our DFT code, r²SCAN DFPT Γ-point phonons, permittivity and Born charges with their ground state (16 atoms, 36 k-points, further k-points of its own for the field's response): 26 s on 16 vCPUs (AMD EPYC).", "pydefect, finite-size charge corrections, 33 runs: 2 to 11 s each on 4 vCPUs, summing to 2.2 min.", "Its runs, timed or not, include those on the perfect crystal, and the semilocal search for the defect's structures."]}}